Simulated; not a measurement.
{"formula": "BaPd2As2", "space_group": "I4/mmm", "property": "cell", "units": {"volume": "Å³ per atom", "a": "Å", "c": "Å"}, "notes": ["A calculated cell leaves out zero-point and thermal expansion, unless its method names them.", "The starting structure is a calculated one from the Materials Project, with 5 atoms in the primitive cell.", "A method without structure_from relaxed the crystal itself. Its time sums all of its runs on this crystal, with any search of magnetic orders. A method with structure_from starts from that ground state, whose runs its time leaves out, and so does one with relaxed_again_from, which then relaxes the crystal by its own method. Runs on elements and free atoms, which many crystals share, are mostly left out too. Machines differ, so like runs' times can differ severalfold. K-points are counted before symmetry."], "calculated": {"the local density approximation": [{"method": "LDA", "program": "our DFT code", "values": {"volume": 20.0, "a": 4.409, "c": 10.29}, "vCPU_hours": 0.12, "longest_run": "Our DFT code, LDA single point with band energies (5 atoms, 512 k-points, bands at 199 k-points): 24 s on 4 vCPUs (Intel Xeon)"}], "GGAs": [{"method": "AM05", "program": "VASP 6.6.1", "values": {"volume": 20.55, "a": 4.456, "c": 10.35}}, {"method": "BLYP", "program": "our DFT code", "values": {"volume": 24.23, "a": 4.591, "c": 11.498}, "vCPU_hours": 0.29, "longest_run": "Our DFT code, BLYP single point (10 atoms, 128 k-points, spin-polarised, light settings): 31 s on 4 vCPUs (Intel Xeon)"}, {"method": "PBE", "program": "our DFT code", "values": {"volume": 21.7, "a": 4.527, "c": 10.592}, "vCPU_hours": 0.13, "longest_run": "Our DFT code, PBE single point with band energies (5 atoms, 400 k-points, bands at 199 k-points): 37 s on 4 vCPUs (Intel Xeon)"}, {"method": "PBEsol", "program": "our DFT code", "values": {"volume": 20.54, "a": 4.447, "c": 10.389}, "vCPU_hours": 0.13, "longest_run": "Our DFT code, PBEsol single point with band energies (5 atoms, 512 k-points, bands at 199 k-points): 25 s on 4 vCPUs (Intel Xeon)"}, {"method": "revPBE", "program": "our DFT code", "values": {"volume": 22.22, "a": 4.564, "c": 10.666}, "vCPU_hours": 0.12, "longest_run": "Our DFT code, revPBE single point with band energies (5 atoms, 400 k-points, bands at 199 k-points): 33 s on 4 vCPUs (Intel Xeon)"}, {"method": "RPBE", "program": "our DFT code", "values": {"volume": 22.43, "a": 4.576, "c": 10.712}, "vCPU_hours": 0.12, "longest_run": "Our DFT code, RPBE single point with band energies (5 atoms, 400 k-points, bands at 184 k-points): 32 s on 4 vCPUs (Intel Xeon)"}], "GGAs with dispersion forces": [{"method": "BEEF-vdW", "program": "VASP 6.6.1", "values": {"volume": 22.11, "a": 4.583, "c": 10.527}}, {"method": "optB86b-vdW", "program": "VASP 6.6.1", "values": {"volume": 21.07, "a": 4.5, "c": 10.401}}, {"method": "optB88-vdW", "program": "VASP 6.6.1", "values": {"volume": 21.56, "a": 4.526, "c": 10.525}}, {"method": "PBE+D3", "program": "our DFT code", "values": {"volume": 20.66, "a": 4.463, "c": 10.374}, "vCPU_hours": 0.13, "longest_run": "Our DFT code, PBE+D3 single point with band energies (5 atoms, 512 k-points, bands at 199 k-points): 37 s on 4 vCPUs (Intel Xeon)"}, {"method": "rev-vdW-DF2", "program": "VASP 6.6.1", "values": {"volume": 21.2, "a": 4.509, "c": 10.427}}, {"method": "revPBE+D3", "program": "our DFT code", "values": {"volume": 20.27, "a": 4.438, "c": 10.295}, "vCPU_hours": 0.11, "longest_run": "Our DFT code, revPBE+D3 single point with band energies (5 atoms, 512 k-points, bands at 199 k-points): 37 s on 4 vCPUs (Intel Xeon)"}, {"method": "rVV10", "program": "VASP 6.6.1", "values": {"volume": 22.31, "a": 4.583, "c": 10.62}}, {"method": "vdW-DF-cx", "program": "VASP 6.6.1", "values": {"volume": 20.66, "a": 4.469, "c": 10.343}}, {"method": "vdW-DF2", "program": "VASP 6.6.1", "values": {"volume": 24.24, "a": 4.716, "c": 10.9}}, {"method": "vdW-DF3-opt2", "program": "VASP 6.6.1", "values": {"volume": 21.1, "a": 4.503, "c": 10.406}}], "meta-GGAs": [{"method": "LAK", "program": "VASP 6.6.1", "values": {"volume": 22.37, "a": 4.614, "c": 10.507}}, {"method": "MS2", "program": "VASP 6.6.1", "values": {"volume": 20.81, "a": 4.458, "c": 10.472}}, {"method": "revTPSS", "program": "VASP 6.6.1", "values": {"volume": 20.74, "a": 4.46, "c": 10.426}}, {"method": "r²SCAN", "program": "our DFT code", "values": {"volume": 21.28, "a": 4.5, "c": 10.506}, "vCPU_hours": 0.11, "longest_run": "Our DFT code, r²SCAN relaxation (5 atoms, 864 k-points, 4 steps): 17 s on 4 vCPUs (AMD EPYC)"}, {"method": "r²SCAN", "program": "VASP 6.6.1", "values": {"volume": 21.27, "a": 4.51, "c": 10.458}}, {"method": "r²SCAN+D3", "program": "our DFT code", "values": {"volume": 20.81, "a": 4.481, "c": 10.362}, "vCPU_hours": 0.11, "longest_run": "Our DFT code, r²SCAN+D3 single point with band energies (5 atoms, 432 k-points, bands at 199 k-points): 25 s on 4 vCPUs (Intel Xeon)"}, {"method": "r²SCAN+D4", "program": "our DFT code", "values": {"volume": 21.02, "a": 4.493, "c": 10.413}, "vCPU_hours": 0.13, "longest_run": "Our DFT code, r²SCAN+D4 single point with band energies (5 atoms, 432 k-points, bands at 199 k-points): 42 s on 4 vCPUs (Intel Xeon)"}, {"method": "r²SCAN+rVV10", "program": "our DFT code", "values": {"volume": 20.92, "a": 4.486, "c": 10.396}, "vCPU_hours": 0.12, "longest_run": "Our DFT code, r²SCAN+rVV10 single point with band energies (5 atoms, 432 k-points, bands at 199 k-points): 25 s on 4 vCPUs (Intel Xeon)"}, {"method": "SCAN", "program": "VASP 6.6.1", "values": {"volume": 22.07, "a": 4.405, "c": 11.376}}], "hybrid functionals": [{"method": "B3LYP", "program": "our DFT code", "values": {"volume": 22.42, "a": 4.601, "c": 10.591}, "vCPU_hours": 20, "longest_run": "Our DFT code, B3LYP relaxation (5 atoms, 147 k-points, 6 steps): 56 min on 16 vCPUs (AMD EPYC)"}, {"method": "HSE06", "program": "our DFT code", "values": {"volume": 20.91, "a": 4.505, "c": 10.305}, "vCPU_hours": 40, "longest_run": "Our DFT code, HSE06 relaxation (5 atoms, 147 k-points, 6 steps): 2.2 h on 16 vCPUs (Intel Xeon)"}, {"method": "HSE06+D3", "program": "our DFT code", "values": {"volume": 19.69, "a": 4.41, "c": 10.126}, "vCPU_hours": 13, "longest_run": "Our DFT code, HSE06+D3 relaxation (5 atoms, 147 k-points, 6 steps): 47 min on 16 vCPUs (Intel Xeon)"}, {"method": "HSEsol", "program": "our DFT code", "values": {"volume": 20.24, "a": 4.453, "c": 10.205}, "vCPU_hours": 11, "longest_run": "Our DFT code, HSEsol relaxation (5 atoms, 147 k-points, 7 steps): 22 min on 16 vCPUs (AMD EPYC)"}, {"method": "PBE0", "program": "our DFT code", "values": {"volume": 20.89, "a": 4.495, "c": 10.343}, "vCPU_hours": 12, "longest_run": "Our DFT code, PBE0 relaxation (5 atoms, 147 k-points, 6 steps): 22 min on 16 vCPUs (AMD EPYC)"}, {"method": "r²SCAN0", "program": "our DFT code", "values": {"volume": 20.78, "a": 4.498, "c": 10.27}, "vCPU_hours": 20, "longest_run": "Our DFT code, r²SCAN0 relaxation (5 atoms, 147 k-points, 6 steps): 50 min on 16 vCPUs (AMD EPYC)"}, {"method": "r²SCANh", "program": "our DFT code", "values": {"volume": 20.99, "a": 4.497, "c": 10.381}, "vCPU_hours": 19, "longest_run": "Our DFT code, r²SCANh relaxation (5 atoms, 147 k-points, 10 steps): 55 min on 16 vCPUs (Intel Xeon)"}]}, "without_a_value": [{"methods": ["OFR2 in VASP"], "why": "Our set-up doesn't run it."}]}